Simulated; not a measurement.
{"defect": "a vacancy of O", "passivant": "2 F", "place": "4.7 Å into the amorphous Si₄O₅N₂ from interface 1, Si(001) under Si₄O₅N₂", "stack": "Si₄O₅N₂ on Si(001)", "series": ["the passivants of one O vacancy (at O212, a vacancy of O) in a stack of Si₄O₅N₂ on Si(001), by the passivant", "2 F at the O vacancy of amorphous Si₄O₅N₂ in a stack of Si₄O₅N₂ on Si(001), by its depth at interface 1, Si(001) under Si₄O₅N₂"], "model": "The clean cell has 236 atoms and is 11.5 × 11.5 Å in the plane. It repeats 18 Å of Si and 11 Å of amorphous Si₄O₅N₂, with no vacuum. In the plane the Si has r²SCAN's lattice constant (a = 5.444 Å). The film is one small, fully bonded network of about 2.4 g/cm³, which stands in for the glass. The channel's atoms with one, two and three bonds to O or N number 4, 4 and 1 at interface 1, and 4, 5 and 3 at interface 2. The cell is one of 48 networks that were annealed by switching bonds under a model of springs, with six H atoms on chosen sorts of site. The learned potential PET-MAD relaxed the lowest, and r²SCAN chose among eight for a low energy, a clean gap, a small field in the channel and a usual density. The cell was aged until 47 anneals and pushes with PET-MAD proposed nothing that r²SCAN put 0.01 eV lower. r²SCAN then relaxed its atoms and its period. A real interface has many local structures, and this is only one.", "method": "Plane-wave PAW DFT in our DFT code, with waves that fade out about a cutoff of 510 eV and end at 561, the one k-point (¼, ¼, ¼) and 0.01 eV of Gaussian smearing. The meta-GGA r²SCAN and the screened hybrid HSE06 each relaxed all the atoms, at a fixed lattice. The learned potential PET-MAD, which knows no charge, relaxed 48 starts of the bare defect and 54 with the passivant, and proposed their forms. Rough neutral single points, and then the relaxed states' orbitals, suggested which charges could be stable with the Fermi level between about -1.5 and 2.8 eV on HSE06's scale below. No charge past ±4 was tried, nor past ±2 in a cell that differs from the clean one only by an O atom or an added H. r²SCAN relaxed the likeliest forms, and any that were built by rule, with the charge +2, +1 or 0 when bare and 0 with the passivant. In each charge that the bare defect or the passivated one held, it also relaxed any new form among the lowest two that another learned potential found from those forms and 32 or more distortions. For the bare and the passivated defect that search had two rounds, whose starts and forms are counted together, repeats included. The second had more and other distortions, and handed up to twice as many forms to r²SCAN. HSE06 relaxed the lowest of them, and further starts. Each charge's lowest state was then solved again with a free spin and a search for lower electronic states. A charge counts only if it stays at the defect, and its periodic images are removed by this study's own solution of Komsa and Pasquarello's model for layered dielectrics. The single points are only of the charges that HSE06 holds. So small a cell can't show a shallow level. A layer's band edges are calculated apart, in the same functional on a k-mesh, and lined up by the potential at its inner atoms. They are the bulk material's, and lack a thin layer's confinement, though a monolayer's are those of the lone sheet. A crystal's have r²SCAN's shift from spin–orbit coupling, which nothing else has, and a glass's lie in the tails of its bands. No energy has vibrations or temperature.", "known_errors": "Against 10 measured activation energies of H₂'s reaction with dangling bonds and of the H's loss, with zero-point terms, HSE06 was 0.35 eV off on average (16% of their size). That missed our marks, but beat predicting no change between like cases. The others' mean misses were: HISS 0.36 eV (17%), r²SCAN 0.39 eV (18%). At the Si and Ge of a channel, its barriers counted from H₂ in the gas were on average 0.33 eV too low (21%), and its energies to free an H atom 0.48 eV too high (18%). Some of the measured barriers count from H₂ dissolved in the oxide, which could move that first error by 0.1 eV (6%) either way. Those are all in Si, SiGe, SiC or SiO₂, and no other material's, passivant's or step's energy was checked. r²SCAN's anharmonic X–H stretches were on average 2.6% from 12 measured ones, some of them on free surfaces. That failed our check, as it did no better between like cases than predicting no change. Against 10 measured levels of dangling bonds at Si and SiC under SiO₂, HSE06 was 0.58 eV off on average (28% of the gap). That failed our check, as it did no better between like cases than predicting no change. On Si its +1/0 levels were on average 0.31 eV too low (28%), and its 0/−1 levels 0.13 eV too high (12%). On SiC those of a C adatom over a second-layer C, which may not be the measured centre, were 2.01 eV too high (62%). Against 46 measured levels of main-group defects in bulk crystals, placed in the middle of such stacks' channels, HSE06 gave a value for 43, and was 0.13 eV off on average (7% of the gap). That missed our marks, but beat predicting no change between like cases. Against 24 measured levels of transition metals placed likewise, HSE06 was 0.18 eV off on average (13% of the gap). That passed our check. Against 9 measured levels in insulators, which are less surely assigned, HSE06 gave a value for 7, and was 0.54 eV off on average (8% of the insulator's calculated gap), mostly too low. That missed our marks, but beat predicting no change between like cases. Against 36 measured valence offsets at insulators, HSE06 was 0.73 eV off on average (36% of their size), mostly too low. That missed our marks, but beat predicting no change between like cases. HSE06's isotropic hyperfine couplings were a median of 22% from 9 measured ones. That missed our marks, but beat predicting no change between like cases. A 4×4 k-mesh moved r²SCAN's formation energies of seven defects by up to 0.03 eV (about 1%) in a stack on Si that is 12 Å wide, and a Si vacancy's by 0.18 eV (about 5%) in one of 11 Å. The search for forms had one round unless the method says two, and it can miss a lower one, above all in a glass. After one round, a harder search put some charge over 0.1 eV lower in r²SCAN in 18 of 70 random defects, by 0.55 eV on average (19% of those formation energies) and up to 1.3. After two, a third round did so in 8 of 50 others, by 0.47 eV on average (23% of those formation energies) and up to 1.0. A state with fewer than two unpaired electrons had our DFT code's light search for lower electronic states, and its standard one lowered none of 180 such states. In 139 defects, VASP's r²SCAN levels on the same structures differed by 0.02 eV on average (0.8% of the first layer's HSE06 gap). In 73 cases drawn at random, a wider search from another seed found a passivated form over 0.1 eV lower in r²SCAN for 21, by up to 3.44 eV (74% of its binding energy). In 69 cases, VASP's r²SCAN binding energy on the same structures differed by 0.03 eV on average (0.5%).", "notes": ["The lone interstitial: In HSE06's charge −1 it brings the new bond Si171–F237.", "Bare: In HSE06's charge +2 and +1 a neighbouring H has moved into the vacant site and left its own, which makes another defect. So a level between such a charge and another joins two different defects.", "Bare: In HSE06's charge +2 and +1 the defect's rebonding has left Si147 short of a bond, about 5 Å away and 4.1 Å into the amorphous Si₄O₅N₂ from interface 1, Si(001) under Si₄O₅N₂. In charge +1 an unpaired electron is centred there. A carrier on such an atom counts as staying at the defect, but the place given and the model of the images don't follow it there. ", "Bare: In HSE06's charge +2 and +1 one of the stack's own H atoms has left its bond (Si147–H148), which makes another defect. Its energy and levels include that reaction.", "Bare: The defect may have further levels in its own layer's wider gap, since a charge whose orbital lies in the bands of Si can't be kept on it here.", "Bare: At a level outside the gap of Si, one of the two charges would in time give its carrier to those bands. It stays at the defect here, since this thin cell's gap is wider or its own atoms hold it.", "With the passivant: No other charge was run, as no form had an orbital at the defect that could take one in that range. This cell can't show a shallow level.", "With the passivant: The defect may have further levels in its own layer's wider gap, since a charge whose orbital lies in the bands of Si can't be kept on it here.", "With the passivant: In charge 0 it lies 4.9 Å into the amorphous Si₄O₅N₂ from interface 2, Si(001) under Si₄O₅N₂."], "conventions": "Edges, levels and orbitals count from each functional's own valence edge of Si, where that layer comes nearest to the bare defect, though a lone interstitial inside that layer counts from the edge at its own place. A built-in field makes that edge vary with depth, which moves any energy that changes the charge. A binding energy is what it takes to remove the passivant, and a reaction energy is negative where passivation gives energy off. An energy at an edge or at mid-gap has the Fermi level there in Si, and each defect in its lowest held charge. Atoms keep their numbers in the clean stack, added ones follow those, and z runs across the layers. Each near atom is at its periodic image nearest the defect, so a bond may cross the cell's edge. An IAO charge is an atom's charge in our DFT code's intrinsic atomic orbitals.", "band_edges_eV": {"HSE06": {"Si": {"valence": 0.0, "conduction": 1.13}, "amorphous Si₄O₅N₂": {"valence": -2.35, "conduction": 3.66}}, "HISS": {"Si": {"valence": 0.0, "conduction": 1.41}, "amorphous Si₄O₅N₂": {"valence": -2.68, "conduction": 4.19}}, "TASK": {"Si": {"valence": 0.0, "conduction": 1.0}, "amorphous Si₄O₅N₂": {"valence": -2.24, "conduction": 4.38}}, "r²SCAN": {"Si": {"valence": 0.0, "conduction": 0.76}, "amorphous Si₄O₅N₂": {"valence": -1.95, "conduction": 3.09}}, "G₀W₀ from HSE06, in the bulk crystal, on HSE06's scale, with no like correction to the defect's levels": {"known_error": "G₀W₀'s edges aren't shown to be better than the hybrids'. It has no vertex terms or vibrations, its gap of Si is 1.41 eV, or 26% over the 1.12 measured at room temperature, and a start from r²SCAN made seven crystals' gaps 6 to 15% narrower.", "Si": {"valence": -0.55, "conduction": 0.86}}}, "binding_energy_eV": {"against 2 free F atoms": {"with both in charge 0": {"HSE06": 12.5, "HISS": 13.02, "r²SCAN": 12.87}, "at the valence edge": {"HSE06": 12.08, "HISS": 12.29, "r²SCAN": 12.77}, "at mid-gap": {"HSE06": 12.5, "HISS": 13.0, "r²SCAN": 12.87}, "at the conduction edge": {"HSE06": 12.5, "HISS": 13.02, "r²SCAN": 12.87}}, "against 2 separate atoms of interstitial F, as found at one place 4.7 Å into the amorphous Si₄O₅N₂": {"at the valence edge, where HSE06 gives that the charge −1": {"HSE06": 6.23, "r²SCAN": 5.75}, "at mid-gap, where HSE06 gives that the charge −1": {"HSE06": 5.52, "r²SCAN": 5.09}, "at the conduction edge, where HSE06 gives that the charge −1": {"HSE06": 4.4, "r²SCAN": 4.33}}}, "reaction_energy_at_mid-gap_eV": {"exchanging atoms with F₂ molecules": {"HSE06": -10.95, "HISS": -11.7, "r²SCAN": -11.16}, "from 2 HF, giving off H₂": {"HSE06": -5.14, "HISS": -5.62, "r²SCAN": -5.53}}, "effect on the gap of Si": {"bare, it has a deep level in the gap; with the passivant, it is neutral across the gap": ["HSE06", "HISS", "r²SCAN"]}, "lowest_held_charges_as_the_Fermi_level_rises_through_that_gap": {"bare": {"HSE06": ["+1", "0"], "HISS": ["+1", "0"], "TASK": ["+1", "0"], "r²SCAN": ["+1", "0"]}, "passivated": {"HSE06": ["0"], "HISS": ["0"], "r²SCAN": ["0"]}}, "charge_transition_levels_eV": {"bare": {"+2/+1": {"HSE06": -0.35, "HISS": -0.2, "TASK": -0.78}, "+1/0": {"HSE06": 0.42, "HISS": 0.73, "TASK": 0.1, "r²SCAN": 0.1}}, "passivated": "No deep level was found."}, "agreement_of_the_functionals": {"spread_of_the_binding_energy_at_mid-gap": "0.50 eV, or 4% of HSE06's binding energy", "all_give_the_reaction_with_the_elements_one_sign": true, "all_give_one_effect_on_the_gap": true}, "bare_at_mid-gap_in_HSE06": [{"charge": "0", "net_spin_moment_mu_B": 0, "atoms": [{"atom": "Si171", "bonds_angstrom": {"O185": 1.624, "O203": 1.672, "N129": 1.749}, "bond_angles_degrees": [100.1, 100.3, 109.4], "iao_charge": 1.27, "iao_charge_in_the_clean_stack": 1.75}, {"atom": "Si155", "bonds_angstrom": {"O200": 1.622, "O209": 1.656, "N138": 1.729}, "bond_angles_degrees": [102.1, 104.3, 112.3], "iao_charge": 1.36, "iao_charge_in_the_clean_stack": 1.78}], "distances_across_the_defect_angstrom": {"Si171–Si155": 2.83}, "largest_move_of_a_host_atom_angstrom": {"within 5 Å": 0.22, "beyond": 0.13}, "included_correction_for_periodic_images_eV": 0.0}], "passivated_in_HSE06": [{"charge": "0", "net_spin_moment_mu_B": 0, "atoms": [{"atom": "F237", "bonds_angstrom": {"Si171": 1.566}, "iao_charge": -0.53}, {"atom": "F238", "bonds_angstrom": {"Si155": 1.582}, "iao_charge": -0.54}, {"atom": "Si171", "bonds_angstrom": {"F237": 1.566, "O185": 1.6, "O203": 1.602, "N129": 1.707}, "bond_angles_degrees": [107.9, 108.4, 109.0, 109.7, 110.2, 111.5], "iao_charge": 1.81, "iao_charge_in_the_clean_stack": 1.75}, {"atom": "Si155", "bonds_angstrom": {"F238": 1.582, "O209": 1.611, "O200": 1.613, "N138": 1.706}, "bond_angles_degrees": [104.5, 108.0, 109.0, 109.6, 110.5, 115.2], "iao_charge": 1.83, "iao_charge_in_the_clean_stack": 1.78}], "distances_across_the_defect_angstrom": {"Si171–Si155": 4.78}, "new_bonds_angstrom": {"Si155–F238": 1.58, "Si171–F237": 1.57}, "largest_move_of_a_host_atom_angstrom": {"within 5 Å": 1.26, "beyond": 0.21}, "included_correction_for_periodic_images_eV": 0.0, "near_atoms_angstrom": {"N138": [0.35, -0.99, 1.17], "Si155": [0.61, 0.69, 1.33], "O200": [-0.49, 1.63, 0.63], "F237": [-0.48, -0.86, -1.53], "O209": [2.05, 1.06, 0.71], "Si164": [-1.16, -1.75, 1.37], "O204": [-1.22, -2.83, 0.16], "F238": [0.56, 1.08, 2.87], "Si171": [-0.86, -0.59, -3.03], "H148": [2.28, 1.49, -1.77], "Si152": [-1.65, 2.71, 0.98], "O185": [-1.56, 0.84, -3.11], "O195": [2.42, -1.18, 2.65], "N129": [0.53, -0.67, -4.01], "O203": [-1.92, -1.7, -3.51], "O210": [-1.15, 3.86, 1.99], "O216": [2.57, 3.11, 2.18], "O219": [-0.74, 0.25, 5.26], "O230": [2.2, 0.22, 5.23], "O225": [0.18, 3.9, 4.2], "Si4": [0.74, 0.27, 6.02]}}], "higher_forms_with_the_passivant": {"charge 0": {"r²SCAN": [{"eV_higher": 0.23, "net_spin_moment_mu_B": 0, "new_bonds_angstrom": {"Si155–F238": 1.59, "Si171–F237": 1.57}}]}}, "run_times": ["r²SCAN relaxation in our DFT code, 34 runs (235 to 237 atoms): 57 to 573 s each on 16 vCPUs (AMD EPYC, AMD EPYC 9755, AMD EPYC 9R45, Intel Xeon, Intel Xeon 6975P-C).", "search of the defect's forms with the learned potential PET-MAD, 6 runs (235 to 237 atoms): 160 to 495 s each on 16 vCPUs (AMD EPYC, Intel Xeon).", "r²SCAN single point with a search for lower states in our DFT code, 5 runs (235 to 237 atoms): 93 to 412 s each on 16 vCPUs (AMD EPYC, Intel Xeon).", "r²SCAN rough single points on the proposed forms in our DFT code, 11 runs (235 to 237 atoms): 23 to 262 s each on 16 vCPUs (AMD EPYC, AMD EPYC 9R45, Intel Xeon, Intel Xeon 6975P-C).", "relaxations with a learned potential, and not DFT, 10 runs (235 to 237 atoms): 5 to 15 s each on one shared H100.", "r²SCAN relaxation in our DFT code, 8 runs (235 to 237 atoms): 10 to 16 s each on one H100.", "r²SCAN single point with a search for lower states in our DFT code, 2 runs (235 to 237 atoms): 12 to 19 s each on one H100.", "HSE06 relaxation in our DFT code, 4 runs (235 to 237 atoms): 245 to 731 s each on 16 vCPUs (AMD EPYC, AMD EPYC 9755, Intel Xeon).", "HSE06 single point with a search for lower states in our DFT code (236 atoms): 29 s on one H200.", "HSE06 relaxation in our DFT code, 2 runs (235 to 237 atoms): 15 to 29 s each on one H100.", "HSE06 single point with a search for lower states in our DFT code, 3 runs (235 to 237 atoms): 669 to 1,132 s each on 32 vCPUs (AMD EPYC, AMD EPYC 9755, Intel Xeon).", "HSE06 single point with a search for lower states in our DFT code, 2 runs (235 to 237 atoms): 30 to 38 s each on one H100.", "HISS single point with a search for lower states in our DFT code, 2 runs (235 atoms): 907 to 1,136 s each on 32 vCPUs (AMD EPYC 9755).", "HISS single point with a search for lower states in our DFT code (236 atoms): 48 s on one H200.", "HISS single point with a search for lower states in our DFT code, 2 runs (235 to 237 atoms): 45 to 49 s each on one H100.", "TASK single point with a search for lower states in our DFT code, 3 runs (235 atoms): 14 to 18 s each on one H100.", "TASK single point with a search for lower states in our DFT code (236 atoms): 90 s on 16 vCPUs (AMD EPYC)."]}